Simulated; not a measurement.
{"formula": "Mg2Rh3Ga", "space_group": "Cmmm", "property": "plasma frequency and Fermi velocity", "method": {"name": "r²SCAN", "program": "The DFT code and BoltzTraP2 26.3.1", "known_error": "In our tests on 28 metals, its plasma frequencies missed the measured ones by 13% in the median and were mostly too high, most of all in the magnets Fe and FeSn, at 1.7 and 2.6 times the measured."}, "notes": ["BoltzTraP2 interpolated the bands from 946 irreducible k-points. The sums over the Fermi surface are at 300 K, without spin–orbit coupling. The plasma frequency is Drude's, unscreened. All electrons are taken to have one mean free path λ, which isn't calculated. Correlations that make electrons heavier are left out."], "structure": {"cell": {"a": 4.315, "b": 12.936, "c": 3.053}, "sites": [["Mg", "4i", 0, 0.3309, 0], ["Rh", "2c", 0.5, 0, 0.5], ["Rh", "4j", 0, 0.1592, 0.5], ["Ga", "2a", 0, 0, 0]], "relaxed_in": "r²SCAN", "starting_structure": "a calculated one from the Alexandria database"}, "values": {"plasma_frequency_eV": 6.0, "rms_fermi_velocity_1e5_m_per_s": 7.47, "resistivity_times_mean_free_path_1e-16_ohm_m2": 10.4, "lowest_plasma_frequency_eV": 5.81, "highest_plasma_frequency_eV": 6.32, "resistivity_times_mean_free_path_along_best_axis_1e-16_ohm_m2": 9.1, "resistivity_times_mean_free_path_along_worst_axis_1e-16_ohm_m2": 11.3}, "ground_state": {"method": "r²SCAN", "program": "dft", "energy_above_hull_meV_per_atom": 6, "magnetic_order": "none"}, "notes_on_the_results": {"notes": ["The plasma frequency is 6.32 eV along c, 5.84 along b and 5.81 along a, with a root mean square of 6.00. On their own k-mesh, these sums have 0.35 states per eV and atom at the Fermi level.", "The resistivity times λ is 9.10 × 10⁻¹⁶ Ω m² along c, 11.2 along a and 11.3 along b, with a harmonic mean of 10.4.", "The remaining notes are on the crystal's structure and ground state.", "The crystal lies 6 meV per atom above another structure of this formula, one built by analogy with a form of Mg₂Rh₃Sn, in space group P-3m1."]}, "run_times": {"this_property": ["r²SCAN single point with band energies, 3 runs (6 atoms, 486 k-points): from 14 s (bands at 156 k-points) to 22 s (bands at 320 k-points) on 4 vCPUs (AMD EPYC), summing to 54 s.", "r²SCAN single point with band energies, 2 runs (6 atoms, 486 k-points): 7 s (bands at 384 k-points) and 10 s (bands at 946 k-points) on 16 vCPUs (AMD EPYC).", "BoltzTraP2, band interpolation and Boltzmann transport, 3 runs (6 atoms, 5 bands): from 15 s (156 irreducible k-points) to 25 s (946 irreducible k-points) on 4 vCPUs (AMD EPYC), summing to 57 s.", "Together these used 12 vCPU-minutes."]}}